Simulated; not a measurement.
{"material": "amorphous Si₄₆H₃₅N₁₉ at 1.956 g/cm³", "nominal_atomic_percent": {"H": 35.0, "N": 19.0, "Si": 46.0}, "how_its_cells_were_made": "Learned potentials (NEPs) cooled 6 melts of about 132 atoms (starting temperature 2900 to 3200 K) at 6.5 to 100 K/ps, at the stated density. Of several coolings of each, the amorphous one of lowest energy was annealed by the learned potential PET-MAD. The amorphous ones were 2 from NEP89 and 4 from the NEP fitted to PBEsol. VASP, in r²SCAN+rVV10 without spin, then relaxed each glass's atoms at 0 K. Springs hindered gas molecules from forming while it was hot. The density is an input. So fast a quench leaves far more dangling bonds than a real film has, and the composition may really crystallise or unmix.", "cell": "Number 6 of 6. One cell's values scatter about the glass's.", "atoms_in_the_cell": {"H": 45, "N": 25, "Si": 60}, "structure": {"method": "A learned potential's quench, last relaxed in r²SCAN+rVV10 by our DFT code.", "cubic_cell_side_angstrom": 12.088, "positions_angstrom": {"H": [[4.99, 9.56, 8.27], [11.2, 6.62, 6.15], [1.08, 8.32, 0.77], [6.85, 1.98, 10.2], [8.83, 8.06, 7.77], [10.61, 5.53, 3.94], [4.22, 5.84, 10.53], [5.29, 9.05, 5.45], [1.99, 2.35, 3.63], [6.29, 6.41, 9.93], [4.17, 11.77, 4.68], [6.76, 1.97, 2.38], [9.65, 10.25, 0.66], [8.42, 3.25, 2.42], [3.2, 0.07, 2.53], [7.17, 4.02, 6.9], [6.85, 2.36, 4.75], [9.87, 11.89, 7.24], [2.19, 2.63, 6.1], [11.69, 10.12, 1.56], [2.22, 0.14, 0.36], [8.88, 5.6, 2.05], [8.01, 9.72, 4.26], [8.04, 6.01, 8.73], [11.93, 7.92, 2.57], [0.04, 0.43, 3.65], [2.33, 9.88, 2.36], [6.91, 9.47, 6.91], [10.5, 9.26, 5.9], [0.55, 3.77, 4.74], [8.88, 10.26, 8.04], [11.72, 6.93, 11.86], [7.97, 1.54, 6.61], [6.85, 6.16, 5.76], [6.18, 0.38, 5.54], [9.52, 8.46, 2.84], [5.27, 2.7, 7.62], [6.88, 4.54, 1.53], [8.76, 7.55, 5.37], [6.25, 4.02, 3.15], [6.55, 7.5, 7.64], [2.86, 5.39, 0.63], [9.09, 1.17, 10.29], [10.62, 11.42, 9.73], [0.42, 2.12, 2.64]], "N": [[2.54, 5.24, 5.73], [2.53, 9.18, 8.82], [4.08, 3.37, 10.12], [2.4, 7.22, 2.38], [5.03, 4.09, 5.4], [7.17, 7.35, 3.41], [7.38, 9.51, 1.7], [1.17, 11.48, 10.06], [9.91, 7.26, 10.04], [12.01, 9.61, 8.34], [0.59, 7.13, 9.5], [2.58, 5.52, 8.61], [5.0, 6.34, 1.65], [4.53, 2.04, 3.44], [4.0, 7.27, 6.88], [5.79, 11.64, 2.59], [7.22, 0.63, 0.32], [5.46, 10.47, 0.1], [4.63, 6.73, 4.33], [2.75, 8.68, 4.69], [11.63, 9.3, 11.05], [1.31, 7.48, 6.85], [3.37, 4.58, 3.12], [5.21, 5.22, 8.18], [4.78, 8.9, 2.62]], "Si": [[8.88, 7.39, 11.51], [0.99, 4.21, 11.67], [8.53, 4.0, 11.4], [2.35, 10.92, 8.59], [0.43, 9.59, 0.44], [11.48, 7.63, 10.6], [4.21, 8.04, 5.39], [4.02, 4.91, 9.39], [11.1, 0.5, 6.79], [3.36, 5.87, 1.91], [12.05, 4.23, 7.76], [4.18, 10.27, 11.06], [5.74, 10.1, 1.77], [5.52, 7.31, 2.97], [7.88, 6.49, 4.76], [3.2, 1.86, 10.36], [4.2, 8.76, 9.27], [7.54, 10.67, 7.53], [1.06, 5.44, 9.46], [9.46, 2.79, 3.39], [11.74, 10.46, 9.81], [6.91, 11.25, 11.4], [2.04, 10.97, 11.67], [5.72, 3.09, 4.16], [4.42, 0.31, 3.36], [3.11, 2.87, 2.83], [3.06, 8.73, 2.96], [4.27, 12.02, 9.45], [10.41, 5.56, 6.83], [6.9, 2.23, 11.69], [1.18, 8.02, 5.16], [7.63, 0.28, 5.88], [2.6, 6.31, 7.06], [9.84, 2.46, 10.22], [11.71, 9.79, 5.21], [1.42, 3.9, 5.94], [2.77, 2.74, 0.47], [9.69, 5.58, 0.8], [9.53, 4.82, 4.71], [9.24, 6.83, 8.47], [0.78, 6.84, 3.02], [0.47, 10.82, 7.12], [8.09, 8.8, 3.1], [11.4, 2.84, 2.0], [11.62, 2.32, 11.72], [8.37, 9.63, 0.23], [3.91, 5.18, 4.67], [5.69, 4.0, 7.03], [1.09, 8.32, 8.35], [0.89, 1.26, 10.07], [5.23, 6.98, 8.06], [11.93, 5.08, 1.51], [7.12, 0.57, 2.07], [4.84, 3.41, 11.81], [11.03, 11.93, 4.45], [8.85, 0.52, 3.81], [11.39, 2.14, 8.46], [5.92, 5.27, 0.67], [6.6, 12.02, 9.19], [7.19, 5.95, 11.01]]}}, "density": {"method": "It's an input.", "g_per_cm3": 1.96}, "pressure": {"method": "The static pressure at that density, in r²SCAN+rVV10 by our DFT code.", "known_error": "It was within 1.5 GPa of VASP's in 19 films. It depends on the quench, and isn't a prediction of a deposited film's stress.", "gpa": 0.0}, "thermal_conductivity": {"method": "Calculated by the harmonic theory of Allen and Feldman, in r²SCAN+rVV10 without spin, by our plane-wave PAW DFT code. That relaxed the cell's atoms again at its volume, to 0.003 eV/Å, and found its force constants by perturbation theory, at 500 eV and the k-point (¼, ¼, ¼). They were interpolated to 4×4×4 wavevectors, with the long-ranged forces of the Born charges. A mode's diffusivity sums its couplings to the others by the heat flux, and we gave that sum's delta function a Gaussian's standard deviation of 1.4 meV, which is four spacings of the lower half of the modes. The modes have Bose–Einstein statistics, and the structure is frozen at every temperature. Anharmonicity, the long free paths of sound waves, any electrons' heat and a film's interfaces are left out.", "known_error": "It failed its check, and can read far too low. For 17 films of silicon nitride, silicon and carbon at room temperature, it gave a median 0.7 of the measured value, and 0.4 to 1.0 for eight in ten. It told them apart no better than one constant does. Hydrogenated silicon came out at a third of the measured value, and a bulk diamond-like carbon at under a tenth. Three carbon films read 0.8 to 1.5 at room temperature, and 0.4 to 0.9 at 100 K.", "at_300_k_w_per_m_k": 0.55, "along_x_y_and_z_at_300_k_w_per_m_k": [0.485, 0.598, 0.567], "by_temperature_w_per_m_k": {"100 K": 0.295, "150 K": 0.398, "200 K": 0.466, "250 K": 0.515, "300 K": 0.55, "400 K": 0.596, "500 K": 0.624, "600 K": 0.641}}, "dielectric_response": {"method": "Perturbation theory in r²SCAN+rVV10 by our DFT code, on a shifted 2×2×2 mesh, with the ions' part from the harmonic modes at Γ. One soft mode can dominate that part in a cell.", "known_error": "These weren't checked against measurements, and defect levels in a quenched cell's gap can inflate them. In 16 cells the electronic constant was a median 7% above that of a method in VASP, and the static one 11%.", "electronic_dielectric_constant": 6.25, "static_dielectric_constant": 8.37, "mean_born_charges_e": {"H": -0.49, "N": -2.73, "Si": 1.51}}, "run_times": ["r²SCAN+rVV10 relaxation, perturbation theory with a field and Allen–Feldman sums in our DFT code (130 atoms): 1,709 s on 16 vCPUs (AMD EPYC)."]}